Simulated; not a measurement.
{"formula": "PbS", "space_group": "Fm-3m", "property": "the gap and the moments in a hybrid functional", "method": {"name": "a hybrid functional, starting from the crystal as relaxed in r²SCAN+rVV10", "program": "dft", "settings": {"hybrid": "PBE0"}, "run_in": "PBE0", "as_run": ["The DFT code calculated the crystal as relaxed in r²SCAN+rVV10, with no atom moved, in PBE0, which has 25% exact exchange at every range, with the rest of exchange and correlation from PBE."], "in_general": "Bands and any moments are made self-consistent in the hybrid from the ground state's magnetic order, with atoms held and without spin–orbit coupling. The less a crystal screens, the more exact exchange it needs. In our tests against 125 nonmagnetic solids' measured gaps, HSE06 was mostly nearer where PBE0 gave under 5 eV, which averaged 0.5 too wide. PBE0 was nearer above. Beyond 6.5 eV both fell short. The DFT code gives the levels and the moments, and our own scripts find the band edges among them.", "caveats": ["Spin–orbit coupling, which is left out, may narrow or close this gap. In our tests on 186 insulators with lead, pooled over methods from PBE and r²SCAN to hybrids and G₀W₀, it took 0.3 eV off the gap in the median, and up to 1.4."]}, "notes": ["The DFT code calculated the crystal as relaxed in r²SCAN+rVV10, with no atom moved, in PBE0, which has 25% exact exchange at every range, with the rest of exchange and correlation from PBE."], "structure": {"cell": {"a": 5.941}, "sites": [["Pb", "4a", 0, 0, 0], ["S", "4b", 0.5, 0.5, 0.5]], "relaxed_in": "r²SCAN+rVV10", "starting_structure": "a measured one from the Crystallography Open Database"}, "values": {"band_gap_by_PBE0_in_eV": 1.31}, "notes_on_the_results": {"notes": ["Band gap (PBE0): 1.31 eV, direct, at L. Spin–orbit coupling, which is left out, may narrow or close this gap. In our tests on 186 insulators with lead, pooled over methods from PBE and r²SCAN to hybrids and G₀W₀, it took 0.3 eV off the gap in the median, and up to 1.4. r²SCAN+rVV10's own gap is 0.59 eV, and direct."]}, "run_times": {"this_calculation": ["PBE0 single point (2 atoms, 7×7×7 k-mesh): 16 s on 16 vCPUs (Intel Xeon).", "PBE0 single point with band energies (2 atoms, 7×7×7 k-mesh, bands at 1 k-point): 6 s on 16 vCPUs (Intel Xeon).", "Together these used 5.9 vCPU-minutes."]}}